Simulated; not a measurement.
{"formula": "Li2Te", "space_group": "Fm-3m", "property": "relaxed structure and ground state", "method": {"name": "revPBE+D3", "program": "dft", "in_general": "The crystal is relaxed with density functional theory in a plane-wave PAW code, using revPBE+D3, with spin. That is revPBE, a GGA functional, with the D3(BJ) correction for dispersion forces. DFT starts from a learned potential's guess (PET-MAD or PET-OMat) where that lies near the starting structure, and from the starting structure too where the guess goes far. A few collinear magnetic orders are tried wherever a moment survives, and the relaxation keeps the starting symmetry unless such an order lowers it. All this is at 0 K, for perfectly ordered crystals, without zero-point energy, spin–orbit coupling or a Hubbard U.", "caveats": ["Spin–orbit coupling, which is left out, may narrow this gap. In our tests on 257 tellurides, pooled over methods from PBE and r²SCAN to hybrids and G₀W₀, it took 0.2 eV off the gap in the median, and up to 0.6."]}, "values": {"volume_Å3_per_atom": 20.58, "density_g_per_cm3": 3.81, "formation_energy_eV_per_atom": -1.058, "band_gap_eV": 2.44, "least_direct_gap_eV": 3.72, "magnetic_order": "none"}, "structure": {"cell": {"a": 6.274}, "sites": [["Li", "8c", 0.25, 0.25, 0.25], ["Te", "4a", 0, 0, 0]], "relaxed_in": "revPBE+D3", "starting_structure": "a measured one from the Crystallography Open Database", "before_relaxation": {"space_group": "Fm-3m", "cell": {"a": 6.504}, "sites": [["Li", "8c", 0.25, 0.25, 0.25], ["Te", "4a", 0, 0, 0]]}}, "measured": ["Measured at an unlisted temperature: a = 6.504 Å (Zintl et al., Zeitschrift für Elektrochemie und angewandte physikalische Chemie 40, 588, 1934; COD 1010875). Cells that old were often given in kX units, and so may be 0.2% too short. The relaxed volume is 10.2% smaller."], "notes_on_the_results": {"notes": ["Relaxed Li₂Te: space group Fm-3m, 3 atoms in the primitive cell, 20.58 Å³ per atom, 3.81 g/cm³", "Neighbours: Li has 4 Te at 2.72 Å [LiTe₄ tetrahedron]. Te has 8 Li at 2.72 Å [TeLi₈ cube]. The shortest Li–Li distance is 3.14 Å.", "Formation energy: −1.058 eV per atom, from bcc Li (space group Im-3m) and trigonal Te (space group P3_121).", "Magnetism: no moments survive from a start with parallel spins.", "Band gap (revPBE+D3): 2.44 eV, indirect, from Γ to X. The least direct gap is 3.72 eV, at Γ. Spin–orbit coupling, which is left out, may narrow this gap. In our tests on 257 tellurides, pooled over methods from PBE and r²SCAN to hybrids and G₀W₀, it took 0.2 eV off the gap in the median, and up to 0.6."]}, "run_times": {"this_calculation": ["revPBE+D3 single point, 2 runs (3 atoms): 4 s (9×9×9 k-mesh) and 5 s (5×5×5 k-mesh, spin-polarised) on 4 vCPUs (Intel Xeon).", "revPBE+D3 relaxation (3 atoms, 5×5×5 k-mesh, 6 steps): 5 s on 4 vCPUs (AMD EPYC).", "revPBE+D3 single point with band energies, 2 runs (3 atoms, 5×5×5 k-mesh): 3 s (bands at 46 k-points) and 4 s (bands at 6 k-points) on 4 vCPUs (AMD EPYC).", "s-dftd3, D3 dispersion energies at several volumes (3 atoms): 1 s on 4 vCPUs (AMD EPYC).", "Together these used 88 vCPU-seconds."]}}